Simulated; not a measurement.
{"formula": "BaCoPuS3", "space_group": "Cmcm", "property": "plasma frequency and Fermi velocity", "method": {"name": "r²SCAN", "program": "The DFT code and BoltzTraP2 26.3.1", "known_error": "In our tests on 28 metals, its plasma frequencies missed the measured ones by 13% in the median and were mostly too high, most of all in the magnets Fe and FeSn, at 1.7 and 2.6 times the measured."}, "notes": ["BoltzTraP2 interpolated the bands from 918 irreducible k-points. The sums over the Fermi surface are at 300 K, without spin–orbit coupling. The plasma frequency is Drude's, unscreened. All electrons are taken to have one mean free path λ, which isn't calculated. Correlations that make electrons heavier are left out.", "In reality an actinide's 5f bands are much changed by spin–orbit coupling and by correlation, which are left out, so these figures are only a rough guide wherever those bands reach the Fermi level.", "These are the figures of the magnetic order that is given, and can change much with that order.", "The remaining notes are on the crystal's structure and ground state.", "A partly filled 5f shell has several states in r²SCAN, and a calculation can end in one that is up to 0.1 eV per atom above the lowest, with another gap and another ranking of the magnetic orders. In our tests, r²SCAN's volumes for metals with moments on plutonium ran from 6% too small to 10% too large.", "The ground state's moments on plutonium are the spins alone, without the orbital moments that spin–orbit coupling brings. The real moments on plutonium, and their order, may be quite different, and in many such metals they vanish.", "DFT can miss strong correlation in the 5f bands of plutonium, so the real states at the Fermi level may be quite different.", "Without a U, r²SCAN can turn an insulating sulfide or selenide with moments into a metal, as r²SCAN did GaV₄S₈ in our tests, though most such metals had no gap in HSE06 either.", "r²SCAN can give a metal moments that are too large, or that the real one lacks, and can choose the wrong order.", "r²SCAN puts the magnetic metals Cr, Fe and Co too low in energy beside many of their compounds, so this crystal's energy above the hull may be too high."], "caution": "Some of these results are doubtful; see the notes after them.", "values": {"plasma_frequency_eV": 0.79, "rms_fermi_velocity_1e5_m_per_s": 1.55, "resistivity_times_mean_free_path_1e-16_ohm_m2": 141, "lowest_plasma_frequency_eV": 0.24, "highest_plasma_frequency_eV": 1.29, "resistivity_times_mean_free_path_along_best_axis_1e-16_ohm_m2": 55.1, "resistivity_times_mean_free_path_along_worst_axis_1e-16_ohm_m2": 856, "spin_polarisation_of_current_percent": 100}, "structure": {"cell": {"a": 4.067, "b": 13.547, "c": 10.393}, "sites": [["Ba", "4c", 0, 0.2515, 0.25], ["Co", "4c", 0, 0.5211, 0.25], ["Pu", "4a", 0, 0, 0], ["S", "4c", 0, 0.9328, 0.25], ["S", "8f", 0, 0.3698, 0.5721]], "relaxed_in": "r²SCAN", "starting_structure": "a calculated one from the Alexandria database"}, "ground_state": {"method": "r²SCAN", "program": "dft", "energy_above_hull_meV_per_atom": 25, "magnetic_order": "ferrimagnetic", "kind_of_order_is_decided_in_this_method": false}, "notes_on_the_results": {"notes": ["The plasma frequency is 1.29 eV along a, 0.35 along c and 0.24 along b, with a root mean square of 0.79.", "The resistivity times λ is 55.1 × 10⁻¹⁶ Ω m² along a, 522 along c and 856 along b, with a harmonic mean of 141.", "The mean plasma frequency is 0.79 eV for the majority spin and 0.00 eV for the minority spin, which add in squares. In these sums the two spins have 0.24 and 0.00 states per eV and atom. With one relaxation time, the current's spin polarisation is 100%, in favour of the majority spin.", "Its free electrons move almost only along one direction. Such a metal often opens a gap by a Peierls distortion, which needs a larger cell or less symmetry than the relaxation allows.", "In this method it has few carriers, whose number rests on a slight overlap of the bands, so these figures are only rough.", "The remaining notes are on the crystal's structure and ground state.", "The magnetic order is undecided, since the lowest states are too close to rank with confidence.", "Spin–orbit coupling takes the ground state's density of states at the Fermi level from 0.25 to 0.45 per eV per atom."]}, "run_times": {"this_property": ["r²SCAN single point with band energies, 8 runs (12 atoms, 288 k-points, spin-polarised): from 1.7 min (bands at 320 k-points) to 2.8 min (bands at 459 k-points) on 16 vCPUs (Intel Xeon), summing to 19 min.", "BoltzTraP2, band interpolation and Boltzmann transport, 4 runs (12 atoms, 10 bands): from 3 s (66 irreducible k-points) to 8 s (918 irreducible k-points) on 4 vCPUs (AMD EPYC), summing to 18 s.", "Together these used 5.0 vCPU-hours."]}}